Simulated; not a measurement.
{"formula": "Li2O2", "space_group": "C2/m", "property": "dielectric response", "method": {"name": "r²SCAN perturbation theory, at 0 K", "program": "dft", "known_error": "In our tests against measurements, in r²SCAN, electronic permittivities of main-group and closed-shell compounds were typically 4% too high (65 crystals), and static ones under 20 were 4% off (85, mostly measured at room temperature)."}, "notes": ["The indices and the reflectance, at normal incidence, hold well below the gap and above the vibrations, and the polarisability is by Clausius and Mossotti's relation. A single permittivity is a mean over directions, and the single index and the reflectance follow from the mean electronic permittivity. The principal indices are listed lowest first, and the birefringence is their spread.", "Tensors have x along a and y in the plane of a and b, and a Born tensor is that of the atom at its site's listed position, with a row for each direction of the field.", "The listed frequencies are harmonic, at Γ and transverse, with each degenerate set given once. Stability away from Γ wasn't calculated.", "The remaining notes are on the crystal's structure and ground state.", "The gap in r²SCAN is typically 20 to 30% too narrow, by our tests."], "caution": "The crystal's structure or ground state is in some doubt; see the notes after the results.", "structure": {"cell": {"a": 5.631, "b": 3.473, "c": 3.885, "beta": 112.48}, "sites": [["Li", "4i", 0.2167, 0, 0.2509], ["O", "4i", 0.1133, 0, 0.6837]], "relaxed_in": "r²SCAN", "starting_structure": "a calculated one from the Alexandria database"}, "values": {"static_permittivity": 6.55, "electronic_permittivity": 2.68, "ionic_permittivity": 3.87, "refractive_index": 1.64, "principal_refractive_indices": [1.53, 1.556, 1.81], "birefringence": 0.28, "reflectance_below_the_gap": 0.058, "electronic_polarisability_Å3_per_formula_unit": 3.01, "static_permittivity_tensor": [[5.43, 0, 0.99], [0, 4.33, 0], [0.99, 0, 9.89]], "electronic_permittivity_tensor": [[2.53, 0, 0.28], [0, 2.34, 0], [0.28, 0, 3.17]], "born_charges_e": [{"site": "Li", "mean": 1.0, "tensor": [[1.0, 0, -0.05], [0, 0.91, 0], [-0.09, 0, 1.09]]}, {"site": "O", "mean": -1.0, "tensor": [[-1.0, 0, 0.05], [0, -0.91, 0], [0.09, 0, -1.09]]}], "infrared_active_frequencies_cm-1": [302, 474, 492], "permittivity_that_each_adds": [2.24, 0.97, 0.66], "other_optical_frequencies_cm-1": [215, 381, 447, 478, 551, 879], "highest_polar_longitudinal_frequency_cm-1": 707}, "measured": ["Measured on Li2O2 (P63/mmc): highest zone-centre phonon 788 cm⁻¹ (powder, Raman).", "Measured on Li2O2 (P63/mmc): highest zone-centre phonon 790 cm⁻¹ (powder, Raman)."], "ground_state": {"method": "r²SCAN", "program": "dft", "energy_above_hull_meV_per_atom": 22, "magnetic_order": "none"}, "notes_on_the_results": {"notes": ["Of the 3.87 that the ions add to the mean permittivity, 2.24 comes from the vibration at 302 cm⁻¹ (kinetic energy 70% Li and 30% O), 0.97 from that at 474 cm⁻¹ (70% Li and 30% O) and 0.66 from that at 492 cm⁻¹ (70% Li and 30% O). The polar vibrations' mean frequency, weighted by what each adds and taken over inverse squares, is 350 cm⁻¹.", "The lowest optical vibration's kinetic energy is 78% O and 22% Li, and the highest one's 99% O.", "The structure's symmetry forbids piezoelectricity.", "The remaining notes are on the crystal's structure and ground state.", "The crystal lies 22 meV per atom above another structure of this formula, one from the Materials Project in space group P6_3/mmc."]}, "run_times": {"this_property": ["r²SCAN DFPT Γ-point phonons, permittivity and Born charges with their ground state (4 atoms, 245 k-points, further k-points of its own for the field's response): 15 s on 4 vCPUs (AMD EPYC)."]}}